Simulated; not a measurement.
{"subject": "Diffusion of one Sn adatom on bare CoSi₂(111), ending in a Si–Co–Si trilayer", "series": ["Adatoms on bare CoSi₂(111), ending in a Si–Co–Si trilayer, in which the adatom changes", "Sn adatoms on bare faces of compounds and semiconductors, in which the substrate changes"], "substrate": "The cell has Co₂₇Si₅₄ and one adatom, in 11.26 × 11.26 Å at 120°, and is 23.1 Å high. The slab was cut from the bulk crystal, with 3 Si–Co–Si trilayers. The lowest is held at the bulk's places. Its lattice constants are r²SCAN+rVV10's. The clean slab was relaxed in each semilocal method, also from one random shake, which found nothing lower by over 0.02 eV.", "method": {"r²SCAN+rVV10": "Plane-wave PAW in the DFT code, with a cutoff of 510 eV (the middle of a smooth one), 3 × 3 k-points centred on Γ, Gaussian smearing of 0.15 eV extrapolated to zero, and a dipole correction. Sites and saddles were run without spin, unless a test of each found a lower magnetic state. Each site and saddle is converged to 0.03 eV/Å on DFT's own forces, and each saddle's DFT curvature along its path is negative or nearly zero, unless a doubt says otherwise. Forces had an SCF tolerance of 1e-6 eV an atom, which is looser than the default. Each energy had the default, and the program's search for lower electronic states.", "rev-vdW-DF2": "Converged in the same way in the same cell, with a cutoff of 420 eV. Its points began at r²SCAN+rVV10's, and it had no search of its own for other sites or paths.", "RPBE": "Converged in the same way in the same cell, with a cutoff of 420 eV. Its points began at r²SCAN+rVV10's, and it had no search of its own for other sites or paths.", "search": "The learned potential PET-OMat-S v1.0.0, corrected to this case's 16 r²SCAN+rVV10 points, proposed the structures. From 7 unlike places it found 3 sites and traced 2 paths between sites. Exchange with the surface's atoms isn't covered. Every energy here is DFT's, but which sites a saddle joins, and the stability of each point in other directions, rest on that corrected potential.", "left_out": "The energies have no zero-point or thermal part, and no spin–orbit coupling. The cell is neutral, and the surface has no defects but those named."}, "known_errors": ["Against 87 measured barriers on flat faces, mostly of metals, r²SCAN+rVV10's median error is 26% (0.08 eV), more often too high than too low, which misses our mark of 20%. Between cases that share an adatom or a substrate and differ by over 0.1 eV, it has the right order in 169 of 186 pairs, with a mean error of 47% of the mean difference. The measurements have errors too, and those of different laboratories sometimes differ severalfold. Only 9 of them aren't on metals (Ge(001), Si(001), TiO2(110), graphene), and there the median error is 31% (0.09 eV), or 26% in PBEsol.", "Against 26 measured adsorption energies of metal atoms, nearly all on metals, r²SCAN+rVV10's median error is 26% (0.53 eV; always guessing the measured median gives 15%), and it binds too strongly in 21. That misses our mark of 10%.", "A harder search from other starts, begun on another potential, was made for 19 random cases of this sort (4 slower ones, on the less symmetric faces above all, had not ended, and may do worse). It changed 1 of 18 barriers by over 0.03 eV (+0.12 eV), and 3 more had a value in only one of the searches. Rearranged structures are only met by chance, and it met one over 0.1 eV below the usual search's lowest in 4 of those cases. In one its lowest site was 0.1 eV (3%) lower.", "Thicker or wider slabs of this sort weren't tried with an adatom."], "meanings": "An adsorption energy is from the clean slab and the free atom, and is negative where the atom binds. A barrier for hopping is the highest saddle on the lowest route that was found from the adatom's lowest site to a copy of it, less that site's energy. A structure counts as rearranged, and not as a site, if an atom of the slab has left its place, or if the adatom lies over 2 Å below where it would touch the slab from above (by covalent radii).", "energies_eV": {"barrier for hopping, in the easiest direction": {"r²SCAN+rVV10": 0.625, "rev-vdW-DF2": 0.594, "RPBE": 0.649}, "adsorption energy": {"r²SCAN+rVV10": -4.63, "rev-vdW-DF2": -4.367, "RPBE": -3.865}}, "agreement_between_methods": ["The barrier for hopping spans 0.055 eV among these 3 methods, or 9% of their mean size.", "The adsorption energy spans 0.765 eV among these 3 methods, or 18% of their mean size.", "They agree on the sign of each energy that more than one of them gives."], "rates_per_second": {"about": "At 25, 100, 250 and 400 °C, for crossing one copy of that saddle from the site that its barrier counts from, by transition-state theory with no tunnelling or recrossing. Every method takes r²SCAN+rVV10's prefactors, which treat the adatom alone, on a held slab, as a quantum harmonic oscillator. The prefactors haven't been checked against measurements, and an error of 0.1 eV in a barrier changes a rate 49-fold at 25 °C and 5.6-fold at 400 °C.", "hopping, in the easiest direction": {"prefactor": "2.1e12, 2.1e12, 2.1e12, 2.0e12 (from vibrations of 2.3, 2.3 and 3.4 THz at the site, and 2.1 and 4.2 THz across the saddle)", "r²SCAN+rVV10": "5.6e1, 7.4e3, 2.0e6, 4.3e7", "rev-vdW-DF2": "1.9e2, 1.9e4, 3.9e6, 7.3e7", "RPBE": "2.2e1, 3.5e3, 1.1e6, 2.8e7", "fastest_over_slowest": "8.5, 5.5, 3.4, 2.6"}}, "routes_in_r²SCAN+rVV10": {"barrier for hopping, in the easiest direction": "Routes of this height span the whole plane. On the corrected potential one of them has 2 moves, of 2.2 and 2.1 Å, and advances by (1.9, -3.2) Å."}, "sites_and_saddles_in_r²SCAN+rVV10": {"lowest site": {"nearest_neighbours_A": "3 Si at 2.80, 3 Co at 3.07, 1 Si at 3.18", "height_over_the_clean_slab's_outermost_atom_A": 1.62, "most_displaced_atom_of_the_slab": "Si, by 0.11 Å", "adatom's_Bader_charge_e": 0.5, "adatom's_Hirshfeld_moment_muB": 0.0, "change_in_the_work_function_eV": -0.36, "atoms_around_the_adatom_A": "Sn 0.00 0.00 0.00; Si 0.00 -2.27 -1.64; Si -1.97 1.14 -1.64; Si 1.97 1.14 -1.64; Co 0.00 2.11 -2.23; Co 1.82 -1.05 -2.23; Co -1.82 -1.05 -2.23; Si 0.00 0.00 -3.18"}, "saddle of the hop": {"energy_over_the_lowest_site_eV": 0.625, "nearest_neighbours_A": "1 Co at 2.61, 1 Si at 2.76, 1 Si at 2.77", "height_over_the_clean_slab's_outermost_atom_A": 1.89, "most_displaced_atom_of_the_slab": "Si, by 0.05 Å", "adatom's_Bader_charge_e": 0.51, "adatom's_Hirshfeld_moment_muB": 0.0, "change_in_the_work_function_eV": -0.33, "adatom's_rough_share_of_the_motion_along_the_path": 0.95, "atoms_around_the_adatom_A": "Sn 0.00 0.00 0.00; Co -0.45 -0.26 -2.56; Si -0.46 1.94 -1.91; Si 1.46 -1.38 -1.91; Si -2.33 -1.35 -1.87; Si 1.43 0.82 -3.38; Si -2.31 0.82 -3.38; Co 1.44 2.98 -2.55; Si -0.44 -2.42 -3.38; Co 3.30 -0.25 -2.55"}, "other site 1": {"energy_over_the_lowest_site_eV": 0.601, "nearest_neighbours_A": "1 Co at 2.59, 2 Si at 2.86, 1 Si at 2.90", "height_over_the_clean_slab's_outermost_atom_A": 1.87, "most_displaced_atom_of_the_slab": "Co, by 0.06 Å", "adatom's_Bader_charge_e": 0.5, "adatom's_Hirshfeld_moment_muB": 0.0, "change_in_the_work_function_eV": -0.29, "atoms_around_the_adatom_A": "Sn 0.00 0.00 0.00; Co -0.04 -0.02 -2.59; Si 1.85 -1.12 -1.87; Si -0.05 2.16 -1.87; Si -1.93 -1.11 -1.86; Si 1.83 1.06 -3.36; Si -0.04 -2.18 -3.36; Si -1.91 1.06 -3.36"}}, "clean_surface": {"work_function_eV": {"r²SCAN+rVV10": 5.36, "rev-vdW-DF2": 5.28, "RPBE": 5.04}}, "free_atom": {"moment_muB": {"r²SCAN+rVV10": 2.0, "rev-vdW-DF2": 2.0, "RPBE": 2.0}, "has_fractional_occupations_in": ["rev-vdW-DF2"]}, "run_times": ["r²SCAN+rVV10 relaxation of a clean slab (81 atoms): 831 s on 16 vCPUs (AMD EPYC).", "search for sites and paths on the learned potential PET-OMat-S v1.0.0 (82 atoms): 56 s on 8 vCPUs (Intel Xeon).", "r²SCAN+rVV10 single points that steer the search in the DFT code, 2 runs (82 atoms): 10 to 22 s each on one H100.", "search for sites and paths on the learned potential PET-OMat-S v1.0.0, corrected to the DFT points so far, 2 runs (82 atoms): 96 to 195 s each on 8 vCPUs (AMD EPYC, Intel Xeon).", "r²SCAN+rVV10 points that settle a minimum, and its search for lower states, in the DFT code, 2 runs (82 atoms): 37 to 45 s each on one H100.", "r²SCAN+rVV10 points that settle a saddle, and its search for lower states, in the DFT code (82 atoms): 71 s on one H100.", "r²SCAN+rVV10 single point of a clean slab, with the search for lower states, in the DFT code (81 atoms): 349 s on 16 vCPUs (AMD EPYC).", "r²SCAN+rVV10 states of a free atom in the DFT code (1 atoms): 259 s on 8 vCPUs (AMD EPYC).", "r²SCAN+rVV10 single points for the adatom's vibrations in the DFT code, 2 runs (82 atoms): 21 to 23 s each on one H100.", "rev-vdW-DF2 relaxation of a clean slab, 2 runs (81 atoms): 42 to 301 s each on 16 vCPUs (AMD EPYC).", "rev-vdW-DF2 single point of a clean slab, with the search for lower states, in the DFT code (81 atoms): 312 s on 16 vCPUs (AMD EPYC).", "rev-vdW-DF2 states of a free atom in the DFT code (1 atoms): 54 s on 8 vCPUs (AMD EPYC).", "rev-vdW-DF2 points that settle a minimum, and its search for lower states, in the DFT code (82 atoms): 25 s on one H100.", "rev-vdW-DF2 points that settle a saddle, and its search for lower states, in the DFT code (82 atoms): 37 s on one H100.", "RPBE relaxation of a clean slab, 2 runs (81 atoms): 31 to 265 s each on 16 vCPUs (AMD EPYC, Intel Xeon).", "RPBE single point of a clean slab, with the search for lower states, in the DFT code (81 atoms): 216 s on 16 vCPUs (AMD EPYC).", "RPBE states of a free atom in the DFT code (1 atoms): 39 s on 8 vCPUs (AMD EPYC).", "RPBE points that settle a minimum, and its search for lower states, in the DFT code (82 atoms): 36 s on one H100.", "RPBE points that settle a saddle, and its search for lower states, in the DFT code (82 atoms): 37 s on one H100."]}